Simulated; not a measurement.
{"formula": "Mg4IrPtGe2", "space_group": "P-6m2", "property": "orbital make-up of the electronic states", "method": {"name": "r²SCAN, with Löwdin's projections of the states", "program": "our DFT code", "known_error": "In our tests on 61 crystals, our DFT code and VASP agreed within 0.05 eV on a centre and 1 point on a share nine times in ten, but another choice of orbitals often changes a share by 10 to 60% of itself, and typically moves a centre by 0.1 eV, or by 0.3 for an early metal's d and 0.7 for a metal's p."}, "notes": ["Our DFT code projects the states on free atoms' orbitals, made orthogonal by Löwdin's method, and our own script averages over energy, so counts and shares are approximate.", "A shell's centre is the mean energy of the middle 80% of its filled states, over all its element's atoms, and its marks are the means around their 10% and 90% points. Its count includes its share of the bonds, so a formally empty shell has one too.", "Energies are from the Fermi level, and states are counted down to −12 eV, or −17 for Ge 4s and Ge 4p. A shell may have gaps between its marks, so its centre is a mean and needn't be a level. Weight in a distant band can pull a mark far out, and the centre too.", "Densities of states are of both spins, and are converged to about 5%, except beside narrow peaks and in dips. Those at the Fermi level are averaged over about 0.1 eV, so beside a steep edge they take in its tail.", "The rest of the states lies in shells that aren't named, such as most elements' outer s, or in no orbital, as between the atoms. Most metals' empty p shells aren't projected on, so their neighbours' counts and shares take in part of that weight.", "These states are calculated without spin–orbit coupling, which would split Ir 5d and Pt 5d."], "structure": {"cell": {"a": 4.324, "c": 8.602}, "sites": [["Mg", "2g", 0, 0, 0.3294], ["Mg", "2h", "1/3", "2/3", 0.1628], ["Ir", "1a", 0, 0, 0], ["Pt", "1d", "1/3", "2/3", 0.5], ["Ge", "1e", "2/3", "1/3", 0], ["Ge", "1f", "2/3", "1/3", 0.5]], "relaxed_in": "r²SCAN", "starting_structure": "a calculated one from the Open Quantum Materials Database"}, "values": {"filled_shells": {"Ir 5d": {"electrons_per_atom": 8.5, "centre_eV": -3.04, "lower_mark_eV": -4.9, "upper_mark_eV": -1.4}, "Pt 5d": {"electrons_per_atom": 9.2, "centre_eV": -4.32, "lower_mark_eV": -5.8, "upper_mark_eV": -2.5}, "Ge 4s": {"electrons_per_atom": 1.6, "centre_eV": -9.46, "lower_mark_eV": -10.9, "upper_mark_eV": -3.6}, "Ge 4p": {"electrons_per_atom": 3.5, "centre_eV": -3.83, "lower_mark_eV": -6.4, "upper_mark_eV": -0.9}}, "states_at_the_fermi_level_per_eV_per_atom": 0.16, "mean_states_per_eV_per_atom_in_ranges_from_the_fermi_level": {"−1.5 to 0 eV": 0.35, "−0.3 to 0 eV": 0.15, "0 to 0.3 eV": 0.17, "0 to 1.5 eV": 0.23}, "shares_at_the_fermi_level_percent": {"Ge 4p": 41, "Ir 5d": 19, "Pt 5d": 10, "Ge 4s": 6, "the rest": 25}, "states_at_the_fermi_level_per_eV_per_atom_of_its_element": {"Ir 5d": 0.24, "Pt 5d": 0.13, "Ge 4s": 0.038, "Ge 4p": 0.26}}, "ground_state": {"method": "r²SCAN", "program": "our DFT code", "energy_above_hull_meV_per_atom": 0, "magnetic_order": "none"}, "notes_on_the_results": {"notes": ["Within 1.5 eV of the Fermi level the density of states, per eV and atom and averaged over about 0.1 eV, is highest (0.51) at −1.05 eV. Within 1.5 eV of the Fermi level it is lowest (0.14) at −0.25 eV."]}, "run_times": {"this_property": ["Our DFT code, r²SCAN single point with density of states (8 atoms, 400 k-points, 2,592-point k-mesh for the density of states): 47 s on 4 vCPUs (AMD EPYC)."]}}